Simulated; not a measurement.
{"formula": "UO3", "space_group": "Pm-3m", "property": "point defect", "of": {"defect": "interstitial H"}, "method": {"name": "r²SCAN supercell at one k-point, searched from several starting structures in PBEsol, corrected for its size, and set against HSE06's band edges", "program": "VASP 6.6.1, with our DFT code for the band edges and the permittivity, and pydefect 0.10.1 for the correction"}, "notes": ["Charges from +1 to −1 were calculated, in a supercell of 48 atoms whose images lie 10.1 Å apart. There, at one mean-value k-point, away from Γ, VASP relaxed ten defect structures with PBEsol, and then, with r²SCAN, the best at each charge that the defect held. A relaxation stops, often at its first step in the second functional, once it is predicted to gain under 4 meV more in the first or 8 meV in the second, and that gain is counted. One that runs out of steps may have up to 50 meV left. The size correction (after Kumagai and Oba) uses a static permittivity of 23.", "The band edges are HSE06's, by our DFT code, 3.2 eV apart. Aligned by the mean electrostatic potential, HSE06's valence-band top lies 0.70 eV below r²SCAN's, and its conduction-band bottom 0.68 eV above r²SCAN's, whose gap is 1.86 eV with the supercell's settings. These values leave out spin–orbit coupling, which narrows the ground state's gap by 0.84 eV. Unless it is said below, a deep level stays put while those edges move, so its depth changes by that edge's shift.", "Only the nearest neighbours are listed, so longer bonds may be left out.", "The remaining notes are on the crystal's structure and ground state.", "A real form can lie above another if it is made at high pressure or temperature. DFT can also misrank two forms, as r²SCAN puts rutile above anatase, and hcp Co above bcc.", "Where empty 5f levels set the gap, that in r²SCAN can be far narrower than a hybrid functional's, and we haven't tested it against measurement.", "With spin–orbit coupling a gap in r²SCAN is usually too narrow, so it needn't be nearer the real one than the gap without."], "caution": "Some of these results are doubtful; see the notes after them.", "structure": {"cell": {"a": 4.14}, "sites": [["U", "1a", 0, 0, 0], ["O", "3d", 0.5, 0, 0]], "relaxed_in": "r²SCAN", "starting_structure": "a measured one from the Crystallography Open Database"}, "values": {"stable_charges": null, "transition_levels": null, "formation_energy_with_fermi_level_at_valence_band_top_eV": null, "formation_energy_with_fermi_level_in_mid_gap_eV": null}, "ground_state": {"method": "r²SCAN", "program": "our DFT code", "energy_above_hull_meV_per_atom": 19, "magnetic_order": "none"}, "notes_on_the_results": {"notes": ["The defect's levels aren't settled, since the perfect crystal itself gains by the distortion that the defect sets off.", "What follows is what came out all the same, and none of it is settled. Started from the distortion around one of the defect's states, the perfect supercell falls by 0.19 eV in PBEsol, and each state's energy may hold a gain of that kind. As the Fermi level rises through the gap, the defect's charge goes from +1 to 0. (+1/0) lies 2.35 eV above the valence-band top and 0.89 eV below the conduction-band bottom.", "At a charge of +1, it has 1 O at 0.98 Å. At a charge of 0, with one unpaired electron and 88% of the atoms' spin on one U, it has 1 O at 0.99 Å, and one O atom has moved 0.7 Å towards it.", "Formation energy, not settled: −0.36 eV with the Fermi level in mid-gap (−1.98 eV at the valence-band top and 0.36 eV at the conduction-band bottom), with a chemical potential, counted from the element at 0 K, of −1.27 eV for H, in equilibrium with solid U₃O₈ and solid U₃O₈(OH)₂ from the Materials Project. By these energies the crystal can't form from O₂ at 1000 K and 1 bar (−1.10 eV for O), so the growth that needs the least of that gas is taken, whether or not it is the best. Steam and other gaseous compounds are counted only as solids at 0 K, so in a crystal that hydrogen reduces easily the true energy is higher. Where the energy is below zero, the defect would form until it had moved the Fermi level. From H₂ gas at 1000 K and 1 bar, whatever else that would form, H⁺ costs −2.54 eV with the Fermi level at the valence-band top.", "At a charge of 0 the defect can capture a hole from the valence-band top, which frees 2.35 eV. Its luminescence isn't settled, since its levels aren't, so these numbers are only for information. The atoms then move, by 1.6 amu^½ Å in mass-weighted distance, and give 0.90 eV to phonons, so the emission peaks at 1.44 eV. Of that relaxation, 0.26 eV is the correction for the cell's size, mostly for the ions' polarisation beyond it. The motion and its forces are only those within the cell. By the forces that set off that motion, the phonons' mean energy is 94 meV, and so the Huang–Rhys factor is 9.6. That makes the band 0.69 eV wide at half its height in the cold, and 0.71 eV at 300 K. The two states' parabolas cross 0.58 eV up, which is the classical barrier to capture without light. Any error in HSE06's gap passes into these energies.", "Much of the conduction-band bottom lies on U, whose 5f levels r²SCAN misplaces, so the defect's levels are less sure than usual.", "The remaining notes are on the crystal's structure and ground state.", "The crystal lies 19 meV per atom above another structure of this formula, one from our own calculations in space group I4/mmm."], "on_the_method": {"known_error": "This sort of defect wasn't checked systematically, but donors' levels deeper than 0.1 eV were 0.4 eV from measured ones on average, and anion vacancies' 0.6 eV; formation energies were 0.5 eV off for Schottky and Frenkel pairs, nearly all in halides, and a like calculation of neutral oxygen vacancies was 0.8 eV off."}}, "run_times": {"this_property": ["Our DFT code, r²SCAN single point (4 atoms, 128 k-points): 2 s on 4 vCPUs (AMD EPYC).", "Our DFT code, HSE06 single point (4 atoms, 128 k-points): 5 s on 16 vCPUs (Intel Xeon).", "Our DFT code, r²SCAN single point with band energies (4 atoms, 256 k-points, bands at 4 k-points): 6 s on 4 vCPUs (Intel Xeon).", "Our DFT code, r²SCAN DFPT Γ-point phonons, permittivity and Born charges with their ground state (4 atoms, 256 k-points, 256-point k-mesh for the field's response in a reduced basis, 800-point k-mesh for the sum of the electric susceptibility): 91 s on 4 vCPUs (Intel Xeon).", "pydefect, finite-size charge corrections, 12 runs: 2 s each on 4 vCPUs, summing to 24 s.", "Its runs, timed or not, include those on the perfect crystal, and any on an element, but not those behind its hull of competing phases."]}}